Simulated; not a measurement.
{"formula": "FeVO3", "space_group": "P2_1/c", "property": "Bader charges", "method": {"name": "r²SCAN+U (U = 2.5 eV on Fe and 1 eV on V), with Bader's analysis of the density", "program": "our DFT code", "known_error": "In our tests on over 100 crystals, our DFT code's and VASP's mean charges of an element differed by 0.01 e in the median, and by about 0.3 e at most, in perchlorates, where our DFT code's match a calculation with all the electrons."}, "notes": ["Sites are numbered by element in the order of the structure's list, and are given only where an element's atoms differ by 0.05 e or more.", "A Bader charge is not an oxidation state: in a salt it's usually smaller, and in an alloy it also counts how the atoms share the space.", "Our own script averages the atoms' charges, and gives any maximum of the density on a bond between two like atoms of a non-metal or metalloid to those atoms.", "The remaining notes are on the crystal's structure and ground state.", "In our tests on oxides, the gap in r²SCAN with a U missed measured ones by 0.5 eV on average, and was about as often too wide as too narrow.", "r²SCAN+U can choose the wrong magnetic order, or give one to a crystal that really has none."], "caution": "The crystal's structure or ground state is in some doubt; see the notes after the results.", "values": {"mean_charges_e": {"Fe": 1.51, "V": 2.16, "O": -1.22}, "charges_of_unlike_sites_e": {"O1": -1.11, "O2": -1.29, "O3": -1.27}, "mean_basin_volumes_Å3": {"Fe": 9.6, "V": 7.1, "O": 12.2}}, "structure": {"cell": {"a": 6.057, "b": 5.113, "c": 6.966, "beta": 98.2}, "sites": [["Fe", "4e", 0.201, 0.2258, 0.2371], ["V", "4e", 0.3817, 0.7509, 0.4094], ["O", "4e", 0.1164, 0.6412, 0.8346], ["O", "4e", 0.2973, 0.0953, 0.9929], ["O", "4e", 0.438, 0.5682, 0.1626]], "relaxed_in": "r²SCAN+U (U = 2.5 eV on Fe and 1 eV on V)", "starting_structure": "a calculated one from the Open Quantum Materials Database"}, "ground_state": {"method": "r²SCAN+U", "program": "our DFT code", "energy_above_hull_meV_per_atom": 34, "magnetic_order": "antiferromagnetic"}, "notes_on_the_results": {"notes": ["The remaining notes are on the crystal's structure and ground state.", "The crystal lies 34 meV per atom above another structure of this formula, one built by analogy with a form of FeCrO₃, in space group R-3."]}, "run_times": {"this_property": ["Our DFT code, r²SCAN+U single point with Bader charges (40 atoms, 96 k-points, spin-polarised): 1.9 min on 16 vCPUs (AMD EPYC)."]}}